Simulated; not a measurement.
{"property": "capture of carriers at a defect's level", "host": "α-quartz SiO₂", "formula": "SiO2", "space_group": "P3_221", "defect": "B on a site of Si next to C on a site of O", "symbol": "B_Si–C_O", "level": "(0/-1)", "method": "Every value is calculated by DFT, and not measured, in our plane-wave PAW DFT code. Each is under its method's name: the screened hybrid HSE06; DD-r²SCAN, which is r²SCAN with a share of 1/ε∞ = 0.417 of unscreened exact exchange; the middle-range hybrid HISS; or plain r²SCAN, whose gap is too narrow. The cell has 144 sites, on r²SCAN's lattice, with one mean-value k-point and smooth cutoffs centred on 510 eV (HSE06 and HISS) and 540 eV (DD-r²SCAN and r²SCAN). Each charge's start came from a search of many sites, shapes and spins in r²SCAN and HSE06, on an earlier build. HSE06 relaxed those starts. To find two states that a downhill path joins, one charge's structure is then given the other charge and relaxed. Each method relaxed both states at those spins, and followed each along the line through the minima, with closed shells kept unpolarised. Lower electronic states were searched for at both minima's structures, and not at the other points. The points take a looser SCF tolerance than the default, which moved a test's energy by under 0.2 meV. Where the carrier leaves its orbital on the defect, the difference of the two curves is extended as a straight line. Levels have Kumagai and Oba's correction (Phys. Rev. B 89, 195205), and count from that method's own band edges. The ions beyond the cell are added, as a second vibration that a point charge displaces, to the relaxation energies, Huang–Rhys factors, light, barriers and cross-sections. Cross-sections follow Alkauskas, Yan and Van de Walle (Phys. Rev. B 90, 075202), on each method's anharmonic curves. All take HSE06's electron–phonon coupling with the bands within 26 meV of the edge, uncorrected for the cell's charge, and a point charge's Sommerfeld factor at HSE06's harmonic mean mass. That analysis is by our own code. There is no spin–orbit coupling, dispersion term, vibrational entropy or narrowing of the gap by vibrations.", "lab_check": {"result": "This kind missed most of the marks that were set before it was compared with measurements. Only its levels passed. The figures are HSE06's, mostly for Si, Ge and GaN, and no gate oxide or silicon nitride was checked.", "levels": "Passed in HSE06 and DD-r²SCAN, and missed in the other two. 55 of 57 were found, and missed by 0.13 eV on average (10% of the gap), and by up to 0.67. DD-r²SCAN's missed by 0.13, HISS's by 0.18 and r²SCAN's by 0.28. Differences within a host missed by 0.14 eV, which is 90% of their mean size, though those over 0.2 eV had the right sign in 93% of pairs. The only three in oxides (Ga₂O₃ and ZnO) were all about 0.4 eV too shallow (34 to 71% of their depth). HSE06's gaps of GaN and AlN are 8% too narrow, and the other hybrids' 5 to 16% too wide. Oxides' gaps may be further off.", "relaxation_energies": "Missed. 20 were too large by 0.17 eV on average (53% of the measured mean), as an offset and not a factor, and the other hybrids' were larger still. In GaN about 0.07 eV of that comes from how the measured ones are defined. Changes within a host were good to 28%, and those over 0.1 eV had the right sign in 96% of pairs. Ten phonon energies were 37% too low, largely as they leave out the ions beyond the cell.", "light": "Missed. All 16 energies were too low, by 0.45 eV on average (17%; DD-r²SCAN's missed by 12% and HISS's by 11%) and by up to 1.3 in ZnO, though changes over 0.2 eV within a host all had the right sign. Ten widths in GaN were within 11% on average, but their order was unreliable.", "cross_sections": "Missed badly. 30 of 44 got a value. The 16 that release under three times their relaxation energy were off by a median factor of 10, and by up to 10⁵. The other 14 were off by a median factor of about 6,000, and by up to 10¹⁰ or more, nearly all too low, as were all 7 at attractive centres.", "barriers": "Missed. The cross-sections' own had a value for only 11, which missed by 0.02 eV on average, or as much as their size. Of the 16 classical barriers on the curves, 8 were under 0.1 eV, and the rest were 0.12 to 2.3 eV. So a high barrier or a small cross-section here doesn't show that the real capture is slow."}, "known_error": "A random sample, of 69 levels of 25 defects, was repeated in HSE06 in a cell about twice as large, at one k-point. In gaps over 2 eV the levels moved by 0.3% of the gap on average, the relaxation energies by 1.5% of their mean and the barriers by 5% of theirs. In narrower gaps those were 1.3%, 7% and 27%, the last mostly in a few cases. Cross-sections typically moved under twofold, but at worst by over 10⁵ (in Ge). By the later, fuller set of those repeats, about one in nine distances between the minima, and one in seven Huang–Rhys factors, moved by 10% or more. Searching 26 crossings in all coordinates changed their barriers by about 20% of their mean, and lowered 5 by over 0.1 eV. In a small cell, VASP's HSE06 repeated 172 sums of the two relaxation energies to 0.3% of their mean in the wider gaps, and to 0.5% in the narrower. In one more it ended in another electronic state, and was 55% higher. A barrier that rests on an extended curve is rough. Searching 61 defects again, with three times the random moves, found a lower state at 7 of their 183 stable charges (4%).", "definitions": "Q is the mass-weighted distance along the straight line from the higher charge's minimum (x = 0) to the lower's (x = 1). A charge's relaxation energy is its energy at the other's structure above its own minimum. Its phonon energy is from the cell's curvature along Q about that minimum, and its Huang–Rhys factor counts the phonons in its relaxation. A barrier on the curves is the least classical energy at which the two states meet, with the carrier at its band's edge. Tunnelling or a crossing off the line can make a real activation energy far lower, and a repulsive centre's field adds to it. Marcus's is (released − λ)²/4λ, for the mean relaxation energy λ, where the two are within twofold. A capture is inverted if it releases more than the final charge's relaxation energy. Light's energies are vertical ones, between the level and that band's edge. They're given where they lie in the gap and both charges keep the carrier on the defect, and don't show that it glows. A width is at half height, for a Gaussian. It takes one vibration along the line for all those in the cell, and so is narrower than they would give wherever soft and stiff ones both take part. A cross-section is for direct capture by many phonons alone, into one final structure, and is the coefficient over √(3kT/m), with the density-of-states mass. It leaves out capture through excited or hydrogen-like states, other vibrations, Auger capture and light, so a real one can be far larger. The carrier is taken to be in its band, though many oxides trap holes by themselves. A host's atom between the sites, with an empty site beside it, has sometimes just swung aside by about 1 Å, with its bonds whole. A small v is a vacancy.", "notes_with_values_in_HSE06_unless_they_name_another_method": ["Some of these results are doubtful; see the notes after them."], "band_gap_eV": {"HSE06": 7.82, "DD-r²SCAN": 10.58, "HISS": 8.97, "r²SCAN": 6.61}, "level_above_valence_band_eV": {"HSE06": 4.81, "DD-r²SCAN": 6.27, "HISS": 5.43, "r²SCAN": 3.82}, "distance_between_the_minima_u½Å": {"HSE06": 9.65, "DD-r²SCAN": 10.0, "HISS": 9.86, "r²SCAN": 9.47}, "longest_move_of_an_atom_Å": {"HSE06": 1.03, "DD-r²SCAN": 1.02, "HISS": 1.02, "r²SCAN": 1.03}, "part_of_each_relaxation_energy_from_ions_beyond_the_cell_eV": 0.33, "states": [{"charge": 0, "net_spin_μB": 1, "structure_in_HSE06": "One B lies 0.62 Å from a 4-fold site of Si, with 2 O at 1.36 Å and 1 C at 1.57 Å. One C lies 0.84 Å from a 2-fold site of O, with 1 O at 1.39 Å, 1 B at 1.57 Å and 1 Si at 1.91 Å. Those two atoms are 1.57 Å apart.", "relaxation_energy_eV": {"HSE06": 2.51, "DD-r²SCAN": 2.54, "HISS": 2.62, "r²SCAN": 2.26}, "phonon_energy_meV": {"HSE06": 40, "DD-r²SCAN": 39, "HISS": 40, "r²SCAN": 39}, "Huang_Rhys_factor": {"HSE06": 58.0, "DD-r²SCAN": 59.0, "HISS": 60.0, "r²SCAN": 53.0}}, {"charge": -1, "net_spin_μB": 2, "structure_in_HSE06": "One B lies on a 4-fold site of Si, with 3 O at 1.47 to 1.48 Å and 1 C at 1.59 Å. One C lies on a 2-fold site of O, with 1 B at 1.59 Å and 1 Si at 1.78 Å. Those two atoms are 1.59 Å apart.", "relaxation_is_a_rough_one_from_an_extended_curve_in": "HSE06, DD-r²SCAN, HISS and r²SCAN", "relaxation_energy_eV": {"HSE06": 5.49, "DD-r²SCAN": 5.74, "HISS": 5.55, "r²SCAN": 5.26}, "phonon_energy_meV": {"HSE06": 33, "DD-r²SCAN": 33, "HISS": 33, "r²SCAN": 33}, "Huang_Rhys_factor": {"HSE06": 160.0, "DD-r²SCAN": 170.0, "HISS": 160.0, "r²SCAN": 150.0}}], "electron_capture": {"reaction": "B_Si–C_O(0) + e⁻ → B_Si–C_O(-1)", "centre": "neutral", "energy_released_eV": {"HSE06": 3.02, "DD-r²SCAN": 4.31, "HISS": 3.55, "r²SCAN": 2.79}, "barrier_rests_on_an_extended_curve_in": "HSE06, DD-r²SCAN, HISS and r²SCAN", "barrier_on_the_curves_eV": {"DD-r²SCAN": "0.2 to 0.4, by where the extension begins"}, "absorbed_light_that_frees_the_carrier_eV": {"HSE06": 5.52, "DD-r²SCAN": 6.85, "HISS": 6.16, "r²SCAN": 5.05}, "direct_multiphonon_cross_section_at_300_K_cm²": {"HSE06": "under 1e-24", "HISS": 2.2e-24, "r²SCAN": "under 1e-24"}, "in_HSE06": {"coupling_eV_per_u½Å": 0.009, "coupling_taken_at": "B_Si–C_O(-1)", "Sommerfeld_factor_at_300_K": 1.0}}, "hole_capture": {"reaction": "B_Si–C_O(-1) + h⁺ → B_Si–C_O(0)", "centre": "attractive", "energy_released_eV": {"HSE06": 4.81, "DD-r²SCAN": 6.27, "HISS": 5.43, "r²SCAN": 3.82}, "barrier_on_the_curves_eV": {"HSE06": "not found, as the level stops moving", "DD-r²SCAN": "not found, as the level stops moving", "HISS": "not found, as the level stops moving", "r²SCAN": "not found, as the level stops moving"}, "emitted_light_eV": {"HSE06": 2.3, "DD-r²SCAN": 3.73, "HISS": 2.81, "r²SCAN": 1.56}, "no_cross_section": "The curves give none."}, "agreement_between_methods": {"the_level_lies": {"in the gap's upper half": "HSE06, DD-r²SCAN, HISS and r²SCAN"}, "the_electron's_capture_is": {"not inverted": "HSE06, DD-r²SCAN, HISS and r²SCAN"}, "the_hole's_capture_is": {"inverted": "HSE06, DD-r²SCAN, HISS and r²SCAN"}, "range_of_λ_among_the_hybrids_as_percent_of_its_mean": 3}, "atoms_in_HSE06": {"orbital_that_takes_the_carrier": "By Löwdin's projections at x = 0.44 and one k-point, which can make like atoms differ, it has 56% on C1 (mostly p), 23% on O3 (mostly p) and 7% on Si1 (mostly p), and 0% on the half of the atoms that is furthest from the defect.", "bonds_and_near_distances_that_change_most_Å_from_0_to_-1": ["O3–C1 1.392 → 2.504", "O3–B1 2.392 → 1.473", "Si1–C1 1.906 → 1.779", "O2–B1 1.359 → 1.475", "O1–B1 1.355 → 1.472", "Si2–O3 1.653 → 1.573"], "columns": "atom | place at x = 0, in Å from the defect's middle | move to x = 1, in Å | moments at x = 0 and 1, in μB | Bader charges likewise", "nearest_atoms": ["B1 | 0.47 0.62 -0.10 | -0.05 -0.55 -0.29 | 0.04 0.09 | 2.31 2.37", "C1 | -0.47 -0.62 0.10 | -0.13 0.23 0.64 | 0.61 1.40 | -0.83 -1.47", "O1 | 1.73 0.64 0.40 | 0.04 -0.39 -0.25 | 0.01 0.03 | -1.64 -1.64", "O2 | 0.08 1.62 -0.94 | -0.13 -0.26 0.01 | 0.02 0.05 | -1.64 -1.63", "O3 | -0.23 -1.51 -0.94 | 0.64 0.59 -0.55 | 0.14 0.03 | -1.40 -1.65", "Si1 | -2.00 -0.45 1.23 | -0.18 0.25 0.30 | 0.08 0.22 | 3.23 3.25", "Si2 | 1.00 -2.20 -1.80 | 0.25 0.08 -0.26 | 0.02 0.00 | 3.34 3.34", "O4 | 1.86 -1.25 -2.80 | 0.39 -0.36 -0.46 | 0.00 0.00 | -1.68 -1.68"]}, "curves_in_HSE06": {"columns": "x | Q in u½Å | the cell's energy in eV above its own minimum, of B_Si–C_O(0) | of B_Si–C_O(-1). Brackets mark a point that the curve leaves out, as one charge's electrons are changing their state there or before it, and a dash one that wasn't obtained.", "points": ["-0.35 | -3.34 | 2.564 | (6.089)", "-0.25 | -2.45 | 1.393 | (4.945)", "-0.17 | -1.64 | 0.610 | (4.177)", "-0.10 | -0.93 | 0.188 | (3.762)", "0.00 | 0.00 | 0.000 | (3.569)", "0.11 | 1.07 | 0.204 | (3.658)", "0.22 | 2.14 | 0.686 | (3.551)", "0.33 | 3.22 | 1.252 | 3.097", "0.44 | 4.29 | 1.737 | 2.485", "0.56 | 5.36 | 2.040 | 1.816", "0.67 | 6.43 | 2.143 | 1.152", "0.78 | 7.51 | 2.113 | 0.566", "0.89 | 8.58 | 2.081 | 0.153", "1.00 | 9.65 | 2.173 | 0.000", "1.11 | 10.69 | 2.438 | 0.156", "1.21 | 11.69 | (2.889) | 0.598", "1.32 | 12.78 | – | 1.383", "1.45 | 13.99 | – | 2.570"]}, "host_crystal": {"primitive_cell_Å": ["4.9192 0.0000 0.0000", "-2.4596 4.2602 0.0000", "0.0000 0.0000 5.4160"], "supercell_matrix": [[-2, 1, 0], [-2, -3, 0], [2, 1, 2]], "nearest_image_Å": 13, "means_over_directions_in_r²SCAN": {"optical_permittivity": 2.4, "static_permittivity": 4.5, "mean_longitudinal_optical_phonon_meV": 124}, "masses_of_one_band_and_valley_in_HSE06": {"electron": {"density_of_states": 0.49, "harmonic_mean": 0.49}, "hole": {"density_of_states": 4.2, "harmonic_mean": 3.0}}}, "notes_on_the_results": {"notes_with_values_in_HSE06_unless_they_name_another_method": ["This B_Si–C_O(0) lies 0.48 eV above the lowest that was found at that charge, and so is metastable. The level between the two charges' lowest states is at 5.29 eV from the valence band's edge.", "In HSE06, DD-r²SCAN, HISS and r²SCAN the level stops moving along the line before it reaches the valence band. An excited state, which an extended curve may follow, or other motions could still take it there, so this doesn't show that holes are captured slowly.", "In HSE06 the curves leave out one or more points at or between the minima, from where the energy or slope breaks from their trend, so barriers beyond that are less sure.", "In HSE06, HISS and r²SCAN an atom moves by over 0.6 Å, so one straight vibration describes the change only roughly.", "In DD-r²SCAN, HISS and r²SCAN the carrier changes its orbital on the defect between the minima. The curves keep to one orbital, so barriers beyond that change are less sure.", "In DD-r²SCAN a curve has a hump between the minima, so the straight line is a poor path, and its barriers, phonon energies and cross-sections may be far off.", "A level that involves a strongly relaxed state can depend on the cell. "]}, "run_times": ["HSE06 relaxation and search for lower electronic states in our DFT code, 4 runs (144 atoms): 21 to 34 s each on one H100.", "HSE06 in our DFT code: both charges' relaxations, the points of both curves, and the searches for lower electronic states (144 atoms): 237 s on one H100.", "HSE06 relaxation of the perfect supercell, and band edges in the primitive cell, in our DFT code (144 atoms): 15 s on one H200.", "HSE06 electron–phonon couplings with the band edges in our DFT code (144 atoms): 73 s on one H100.", "DD-r²SCAN in our DFT code: both charges' relaxations, the points of both curves, and the searches for lower electronic states (144 atoms): 309 s on one H100.", "DD-r²SCAN relaxation of the perfect supercell, and band edges in the primitive cell, in our DFT code (144 atoms): 14 s on one H200.", "HISS in our DFT code: both charges' relaxations, the points of both curves, and the searches for lower electronic states (144 atoms): 291 s on one H100.", "HISS relaxation of the perfect supercell, and band edges in the primitive cell, in our DFT code (144 atoms): 24 s on one H200.", "r²SCAN in our DFT code: both charges' relaxations, the points of both curves, and the searches for lower electronic states (144 atoms): 1,025 s on 32 vCPUs (AMD EPYC 9755).", "r²SCAN relaxation of the perfect supercell, and band edges in the primitive cell, in our DFT code (144 atoms): 10 s on 32 vCPUs (AMD EPYC)."]}